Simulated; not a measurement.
{"formula": "Y11Ni4Al9", "space_group": "Cmmm", "property": "Bader charges", "method": {"name": "r²SCAN, with Bader's analysis of the density", "program": "our DFT code", "known_error": "In our tests on over 100 crystals, our DFT code's and VASP's mean charges of an element differed by 0.01 e in the median, and by about 0.3 e at most, in perchlorates, where our DFT code's match a calculation with all the electrons."}, "notes": ["Sites are numbered by element in the order of the structure's list, and are given only where an element's atoms differ by 0.05 e or more.", "A Bader charge is not an oxidation state: in a salt it's usually smaller, and in an alloy it also counts how the atoms share the space.", "Our own script averages the atoms' charges, and gives any maximum of the density on a bond between two like atoms of a non-metal or metalloid to those atoms.", "Electrons between the atoms, as in an electride, count as an atom's unless the density has a maximum there."], "values": {"mean_charges_e": {"Y": 1.43, "Ni": -1.61, "Al": -1.03}, "charges_of_unlike_sites_e": {"Y1": 1.34, "Y2": 1.54, "Y3": 1.35, "Y4": 1.54, "Y5": 1.38, "Al1": -0.79, "Al2": -1.09, "Al3": -1.03}, "mean_basin_volumes_Å3": {"Y": 16.9, "Ni": 21.9, "Al": 27.1}}, "structure": {"cell": {"a": 13.93, "b": 20.941, "c": 3.552}, "sites": [["Y", "2a", 0, 0, 0], ["Y", "4g", 0.3105, 0, 0], ["Y", "4i", 0, 0.1638, 0], ["Y", "4i", 0, 0.3743, 0], ["Y", "8p", 0.2422, 0.1712, 0], ["Ni", "8q", 0.1555, 0.3977, 0.5], ["Al", "2c", 0.5, 0, 0.5], ["Al", "8q", 0.1001, 0.2682, 0.5], ["Al", "8q", 0.1516, 0.0683, 0.5]], "relaxed_in": "r²SCAN", "starting_structure": "a calculated one from the Alexandria database"}, "ground_state": {"method": "r²SCAN", "program": "our DFT code", "energy_above_hull_meV_per_atom": 7, "magnetic_order": "none"}, "run_times": {"this_property": ["Our DFT code, r²SCAN single point with Bader charges (24 atoms, 168 k-points): 22 s on 16 vCPUs (AMD EPYC)."]}}